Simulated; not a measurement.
{"material": "amorphous As₂₈Ge₂₁Te₂₉Se₂₂", "nominal_atomic_percent": {"As": 28.0, "Ge": 21.0, "Se": 22.0, "Te": 29.0}, "how_its_cells_were_made": "A learned potential (a NEP) cooled 6 melts of about 100 atoms (starting temperature 1200 K) at 0.7 K/ps, under 0.3 GPa, and another, PET-MAD, annealed them. VASP, in r²SCAN+rVV10 without spin, then relaxed each glass's atoms and volume at 0 K. The melts were cooled under a load, which was chosen to bring six trial glasses near their measured densities. So fast a quench leaves more disorder than a real glass has, and the composition may really crystallise or unmix.", "cell": "Number 4 of 6. One cell's values scatter about the glass's.", "atoms_in_the_cell": {"As": 28, "Ge": 21, "Se": 22, "Te": 29}, "structure": {"method": "A learned potential's quench, last relaxed in r²SCAN+rVV10 by our DFT code.", "cubic_cell_side_angstrom": 14.53, "positions_angstrom": {"As": [[6.84, 2.9, 1.3], [9.15, 11.11, 3.73], [6.39, 13.93, 13.97], [13.96, 2.03, 1.26], [4.0, 7.3, 9.49], [8.62, 7.52, 12.95], [3.18, 7.55, 12.81], [12.53, 14.18, 13.57], [7.17, 1.77, 13.61], [7.8, 13.5, 1.4], [13.78, 0.09, 7.84], [6.45, 8.42, 3.5], [10.29, 4.36, 12.83], [14.43, 11.46, 5.86], [6.88, 11.75, 2.89], [13.81, 10.05, 7.8], [3.47, 11.72, 12.43], [8.31, 9.17, 5.05], [1.59, 0.15, 4.59], [9.63, 9.54, 1.84], [3.97, 11.25, 6.93], [4.47, 5.9, 11.49], [4.4, 0.56, 0.38], [12.45, 1.51, 6.22], [1.09, 13.45, 6.72], [13.89, 8.33, 6.12], [7.12, 9.69, 1.53], [12.03, 11.97, 5.82]], "Ge": [[4.36, 3.19, 9.05], [11.4, 12.87, 0.92], [13.08, 12.36, 11.94], [1.58, 9.45, 8.31], [10.96, 12.89, 7.99], [14.5, 10.94, 0.45], [4.33, 5.43, 7.95], [2.42, 4.54, 2.98], [12.42, 6.96, 7.38], [13.28, 3.48, 3.12], [7.03, 12.29, 8.02], [9.68, 6.86, 9.63], [12.37, 14.11, 4.63], [7.8, 3.93, 7.69], [11.63, 4.95, 0.32], [3.12, 13.1, 1.2], [0.15, 7.01, 0.94], [5.34, 6.12, 1.31], [12.03, 3.82, 8.35], [8.6, 0.44, 5.97], [0.93, 0.44, 11.66]], "Se": [[4.92, 4.0, 0.32], [8.08, 5.16, 13.24], [9.6, 1.86, 13.96], [10.5, 8.29, 8.0], [3.46, 6.65, 2.7], [0.96, 13.1, 0.06], [14.29, 14.02, 3.21], [13.14, 5.81, 9.36], [5.19, 7.83, 14.17], [2.94, 11.3, 9.08], [13.44, 10.24, 12.97], [14.28, 2.65, 5.14], [9.65, 4.44, 9.28], [4.29, 11.33, 0.18], [1.62, 7.42, 9.6], [9.12, 11.59, 7.17], [6.04, 10.2, 7.48], [12.32, 7.28, 0.62], [13.48, 3.68, 14.03], [8.29, 2.85, 5.66], [2.42, 5.25, 6.54], [0.39, 12.83, 10.57]], "Te": [[2.98, 3.69, 11.19], [5.87, 10.84, 11.63], [9.23, 11.8, 14.43], [12.65, 11.0, 2.25], [6.78, 2.6, 9.67], [5.61, 1.09, 2.76], [10.61, 0.08, 2.76], [11.07, 7.03, 11.82], [3.36, 3.36, 5.07], [6.01, 14.2, 6.56], [7.51, 7.87, 10.57], [1.65, 9.15, 1.28], [7.13, 12.98, 10.54], [0.09, 5.77, 3.39], [1.46, 5.72, 13.62], [9.77, 0.65, 8.41], [2.73, 9.06, 6.03], [10.96, 11.85, 10.48], [0.76, 1.91, 9.08], [10.2, 7.8, 3.92], [6.63, 6.13, 6.95], [3.34, 1.02, 8.01], [3.22, 12.69, 3.75], [7.63, 6.28, 2.55], [3.63, 14.35, 11.96], [11.41, 5.04, 6.02], [1.98, 2.52, 1.31], [10.79, 4.03, 2.6], [10.38, 0.01, 12.09]]}}, "density": {"method": "The volume that VASP's r²SCAN+rVV10 gave after the learned potential's quench.", "known_error": "It was about 4% under the measured density in 32 chalcogenide glasses and films.", "g_per_cm3": 4.91}, "thermal_conductivity": {"method": "Calculated by the harmonic theory of Allen and Feldman, in r²SCAN+rVV10 without spin, by our plane-wave PAW DFT code. That relaxed the cell's atoms again at its volume, to 0.003 eV/Å, and found its force constants by perturbation theory, at 300 eV and Γ. They were interpolated to 4×4×4 wavevectors. The long-ranged forces of the Born charges are left out in this cell, where the filled and empty levels at that k-point, which may be a defect's, lie within 0.5 eV, and the levels there are smeared by 0.05 eV. A mode's diffusivity sums its couplings to the others by the heat flux, and we gave that sum's delta function a Gaussian's standard deviation of 0.37 meV, which is four spacings of the lower half of the modes. The modes have Bose–Einstein statistics, and the structure is frozen at every temperature. Anharmonicity, the long free paths of sound waves, any electrons' heat and a film's interfaces are left out.", "known_error": "It usually reads low, and it failed its check on changes. For about 35 chalcogenide glasses and films at room temperature, it gave a median of about 0.75 of the measured value, and 0.6 to 1.15 for eight in ten. Most bulk selenides read about 0.7, as did Ge₂Sb₂Te₅, the best-measured film, while one laboratory's films and two Te-rich glasses mostly read high. It followed the changes among bulk Ge–Ga–Se glasses, but among like tellurides it did worse than assuming none. Other temperatures are unchecked, and many such glasses soften or crystallise below 600 K.", "at_300_k_w_per_m_k": 0.134, "along_x_y_and_z_at_300_k_w_per_m_k": [0.149, 0.135, 0.117], "by_temperature_w_per_m_k": {"100 K": 0.123, "150 K": 0.129, "200 K": 0.132, "250 K": 0.133, "300 K": 0.134, "400 K": 0.135, "500 K": 0.135, "600 K": 0.135}}, "run_times": ["r²SCAN+rVV10 relaxation, perturbation theory and Allen–Feldman sums in our DFT code (100 atoms): 793 s on 16 vCPUs (AMD EPYC)."]}